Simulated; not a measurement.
{"formula": "Ba2AgN", "space_group": "Cmcm", "property": "band gap", "method": {"name": "HSE06, without phonons or spin–orbit coupling", "program": "dft", "known_error": "In our tests HSE06 closed several narrow gaps, of up to 0.3 eV, and an optical one of 0.75 eV. A zero can also be false where the real crystal has a lower symmetry."}, "notes": ["The calculation keeps the crystal's symmetry, so it could miss a gap that needs orbitals or charges to order, or atoms to pair."], "caution": "The crystal's structure or ground state is in some doubt; see the notes after the results.", "structure": {"cell": {"a": 3.851, "b": 20.323, "c": 5.631}, "sites": [["Ba", "4c", 0, 0.1026, 0.25], ["Ba", "4c", 0, 0.2874, 0.25], ["Ag", "4c", 0, 0.4645, 0.25], ["N", "4c", 0, 0.6941, 0.25]], "relaxed_in": "r²SCAN+rVV10", "starting_structure": "a calculated one from the Open Quantum Materials Database"}, "values": {"band_gap_eV": 0.0}, "ground_state": {"method": "r²SCAN+rVV10", "program": "dft", "energy_above_hull_meV_per_atom": 46, "band_gap_eV": 0.0, "magnetic_order": "none"}, "notes_on_the_results": {"notes": ["The valence and conduction bands overlap, by at least 0.16 eV.", "The remaining notes are on the crystal's structure and ground state.", "The ground state's bands, in r²SCAN+rVV10, touch or overlap only slightly, and that functional can close a real gap."]}, "run_times": {"this_property": ["HSE06 single point with band energies (8 atoms, 100 k-points, bands at 6 k-points): 30 s on 16 vCPUs (AMD EPYC).", "HSE06 single point (8 atoms, 100 k-points): 16 s on 16 vCPUs (AMD EPYC).", "Together these used 12 vCPU-minutes."]}}